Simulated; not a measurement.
{"material": "amorphous Si₇₁H₂₉ at 2.056 g/cm³", "family": "covalent amorphous films", "design": {"base": "Si", "second": "H", "second_percent": 29, "third": null, "third_percent": 0, "fourth": null, "fourth_percent": 0, "packing": 94}, "nominal_atomic_percent": {"H": 29.0, "Si": 71.0}, "method": "One cell of this glass, which learned potentials quenched from the melt and DFT then relaxed. One cell's values scatter about the glass's. Springs hindered gas molecules from forming while it was hot, and where there is Si they also hinder any O from bonding to C or H. The density is an input. So fast a quench leaves far more dangling bonds than a real film has, and the composition may really crystallise or unmix. VASP then calculated the cells in r²SCAN+rVV10 at one k-point, without spin. A cell counts as relaxed if no force is over 0.15 eV/Å. A learned potential proposes how the ions follow a strain or a field, and directions in which it slides are pinned. That can leave one cell's modulus a fifth too high. The moduli are Voigt's averages, an upper bound. Neighbours are counted within 0.4 Å of the sum of their covalent radii but not across four-membered rings, and their means are over the atoms other than hydrogen. The mean bond length averages each kind of bond's median, and leaves out bonds to hydrogen. The formation energy is from the elements' crystals and molecules, whose runs had their own cutoff and k-meshes, with no correction. The electrons' responses are plain r²SCAN's. The spectrum is of independent electrons on a finer mesh, with the empty bands raised by HSE06's shift. The index is at 633 nm, from ε∞ in a finite field, with that spectrum's dispersion. A defect's absorption can pull a cell's index below √ε∞.", "check_against_measurements": {"summary": "Against measurements on deposited films, at their measured densities, this method's mean error, and its root-mean-square error in a change, were: Young's modulus 15% high and 31% (9 cases, and 4 with no value); index 31% high and 76% (10 cases, and 7 with no value); dielectric constant κ 4% low and 23% (13 cases, and 1 with no value). Over amorphous materials of all sorts, they were 1% high and 2% for 50 bond lengths, and 1% high and 13% for 53 coordination numbers. The index did no better than predicting no change. No formation energy or thermal conductivity was compared.", "properties": {"Young's modulus": {"bar": "missed, with an error in a change of 31%, against a bar of 22% and 143% for predicting no change", "least_change_taken_as_resolved": "37%"}, "dielectric constant κ": {"bar": "missed, with an error in a change of 23%, against a bar of 15% and 40% for predicting no change", "least_change_taken_as_resolved": "27%"}, "mean bond length": {"bar": "missed, with an error in a change of 2.7% among films, against a bar of 2% and 22% for predicting no change", "least_change_taken_as_resolved": "4%"}, "mean coordination number": {"bar": "missed, with an error in a change of 13% (15% among films), against a bar of 10% and 69% for predicting no change", "least_change_taken_as_resolved": "17%"}}, "failed": {"refractive index": "an error in a change of 76%, against a bar of 3.5% and 18% for predicting no change"}}, "atoms_in_the_cell": {"H": 36, "Si": 88}, "density_g_per_cm3": 2.056, "youngs_modulus_gpa": 72.465, "mean_coordination": 4.011, "mean_bond_length_angstrom": 2.33, "formation_energy_ev_per_atom": 0.216, "pressure_gpa": 2.88, "bulk_modulus_gpa": 57.528, "shear_modulus_gpa": 28.086, "failures": [], "structure_from_the_learned_potential": {"cubic_cell_side_angstrom": 12.652, "positions_angstrom": {"H": [[0.589, 1.521, 12.503], [3.622, 11.37, 5.031], [5.073, 10.775, 11.945], [1.476, 2.814, 7.491], [10.814, 2.118, 9.238], [10.636, 0.601, 0.762], [11.382, 11.72, 2.901], [12.535, 7.863, 9.82], [10.948, 7.706, 11.062], [1.327, 9.274, 8.491], [0.693, 7.025, 4.549], [3.071, 11.81, 3.051], [11.799, 8.471, 0.963], [2.197, 6.882, 7.466], [1.292, 8.212, 6.726], [10.861, 11.76, 8.348], [8.738, 0.486, 10.192], [0.853, 10.403, 2.381], [0.699, 4.174, 11.743], [0.168, 11.652, 7.528], [11.891, 6.098, 3.789], [10.119, 9.555, 12.326], [8.104, 11.5, 0.029], [12.001, 9.162, 7.793], [11.373, 2.009, 11.392], [6.252, 8.377, 2.987], [8.426, 10.71, 10.306], [9.029, 2.266, 11.731], [12.363, 9.615, 11.241], [2.009, 2.299, 11.11], [5.678, 9.136, 10.07], [11.417, 8.22, 3.726], [1.517, 12.295, 10.024], [0.361, 10.839, 0.516], [11.157, 6.593, 1.823], [1.055, 1.26, 2.08]], "Si": [[2.973, 8.914, 3.866], [7.027, 8.345, 0.08], [7.706, 0.999, 9.251], [2.634, 9.406, 9.158], [7.181, 4.93, 0.635], [6.398, 10.316, 4.602], [2.168, 8.09, 0.142], [9.998, 11.577, 3.445], [1.629, 6.185, 1.603], [6.102, 11.381, 2.501], [8.976, 4.899, 1.953], [3.056, 5.223, 4.938], [11.419, 6.245, 6.892], [6.359, 7.89, 10.554], [3.878, 11.683, 6.468], [9.111, 9.726, 2.446], [7.522, 10.457, 0.93], [9.744, 6.849, 10.944], [5.409, 1.252, 4.666], [8.403, 9.134, 4.589], [11.262, 5.191, 4.764], [3.03, 1.376, 4.751], [8.275, 10.075, 8.964], [6.661, 0.979, 2.702], [12.116, 5.585, 1.335], [0.881, 9.967, 12.084], [5.852, 6.783, 5.923], [6.282, 12.106, 6.078], [10.65, 1.504, 1.954], [1.722, 3.959, 8.417], [9.0, 5.234, 4.258], [10.323, 3.003, 11.727], [2.201, 3.868, 1.765], [11.637, 1.916, 6.368], [2.722, 0.939, 7.031], [4.241, 9.679, 7.522], [10.919, 3.176, 8.194], [4.757, 8.804, 5.419], [5.291, 5.111, 4.429], [12.477, 8.278, 6.697], [2.08, 3.387, 4.067], [12.359, 5.04, 8.643], [1.173, 12.51, 4.545], [5.517, 3.459, 7.892], [0.739, 6.688, 10.107], [1.099, 10.313, 3.842], [2.818, 7.562, 10.571], [8.929, 0.963, 3.37], [6.124, 10.836, 8.188], [8.876, 4.253, 7.903], [10.335, 8.671, 0.856], [10.104, 10.446, 5.443], [6.044, 3.247, 5.612], [8.362, 7.787, 9.333], [12.463, 5.383, 11.725], [2.301, 11.16, 10.61], [4.435, 4.367, 11.387], [12.508, 1.295, 3.257], [4.36, 11.933, 11.323], [9.705, 11.235, 7.574], [3.602, 9.176, 1.626], [7.342, 3.251, 9.348], [10.783, 3.689, 1.241], [9.149, 6.543, 7.518], [5.545, 5.647, 2.135], [2.842, 5.575, 7.209], [8.12, 7.019, 5.49], [3.9, 11.482, 1.86], [11.9, 9.222, 4.722], [12.496, 3.186, 4.622], [1.749, 1.823, 0.725], [4.127, 1.743, 8.689], [1.965, 6.872, 3.803], [5.0, 5.739, 7.927], [10.666, 4.821, 10.369], [4.72, 6.331, 10.18], [5.659, 2.099, 0.841], [0.532, 0.212, 6.752], [2.931, 3.032, 10.189], [5.526, 7.919, 1.758], [5.567, 0.052, 9.502], [8.262, 0.322, 7.069], [8.316, 3.578, 5.717], [9.444, 1.611, 5.543], [4.341, 4.051, 1.057], [6.531, 3.403, 11.612], [8.835, 6.868, 0.439], [3.818, 0.672, 0.427]]}}, "structure_relaxed_by_dft": {"cubic_cell_side_angstrom": 12.652, "positions_angstrom": {"H": [[0.533, 1.542, 12.47], [3.589, 11.315, 5.031], [5.095, 10.788, 12.002], [1.545, 2.775, 7.392], [10.71, 2.045, 9.224], [10.496, 0.677, 0.744], [11.345, 11.839, 3.056], [12.644, 7.825, 9.769], [11.073, 7.856, 11.029], [1.316, 9.23, 8.532], [0.667, 6.974, 4.516], [3.052, 11.768, 3.081], [11.98, 8.751, 1.268], [2.158, 6.861, 7.467], [1.314, 8.261, 6.676], [10.794, 11.855, 8.404], [8.739, 0.501, 10.183], [0.828, 10.256, 2.355], [0.732, 4.109, 11.687], [0.103, 11.557, 7.422], [11.867, 6.082, 3.732], [10.368, 9.835, 12.472], [8.053, 11.545, 0.055], [11.995, 9.106, 7.841], [11.374, 2.086, 11.374], [6.334, 8.304, 3.049], [8.345, 10.708, 10.375], [9.008, 2.332, 11.694], [12.426, 9.598, 11.289], [1.937, 2.187, 10.989], [5.719, 9.068, 10.115], [11.333, 8.213, 3.79], [1.563, 12.242, 9.981], [0.516, 10.876, 0.534], [11.244, 6.716, 1.635], [1.011, 1.137, 2.05]], "Si": [[2.964, 8.883, 3.899], [7.12, 8.287, 0.12], [7.703, 1.029, 9.251], [2.646, 9.343, 9.156], [7.151, 5.151, 0.31], [6.377, 10.312, 4.619], [2.249, 8.054, 0.146], [9.943, 11.659, 3.554], [1.645, 6.168, 1.599], [6.081, 11.346, 2.504], [8.866, 5.096, 1.831], [3.086, 5.199, 4.937], [11.449, 6.19, 6.892], [6.408, 7.816, 10.613], [3.886, 11.665, 6.46], [9.121, 9.821, 2.476], [7.508, 10.453, 0.923], [9.866, 6.986, 11.018], [5.387, 1.24, 4.612], [8.401, 9.152, 4.598], [11.226, 5.195, 4.73], [3.012, 1.345, 4.729], [8.238, 10.067, 9.027], [6.606, 0.963, 2.646], [12.131, 5.593, 1.283], [0.963, 9.948, 12.111], [5.882, 6.751, 5.93], [6.25, 12.107, 6.094], [10.557, 1.6, 1.923], [1.695, 3.925, 8.351], [8.96, 5.249, 4.195], [10.306, 3.071, 11.697], [2.186, 3.85, 1.777], [11.592, 1.847, 6.31], [2.674, 0.903, 7.012], [4.231, 9.656, 7.528], [10.857, 3.078, 8.155], [4.758, 8.769, 5.439], [5.324, 5.092, 4.397], [12.488, 8.247, 6.724], [2.069, 3.378, 4.084], [12.305, 4.932, 8.649], [1.154, 12.5, 4.458], [5.488, 3.414, 7.858], [0.833, 6.633, 10.05], [1.061, 10.264, 3.826], [2.893, 7.525, 10.582], [8.844, 1.017, 3.352], [6.108, 10.81, 8.202], [8.855, 4.266, 7.922], [10.53, 8.893, 0.97], [10.072, 10.472, 5.517], [6.04, 3.218, 5.595], [8.419, 7.78, 9.386], [12.538, 5.351, 11.682], [2.34, 11.111, 10.585], [4.383, 4.293, 11.366], [12.391, 1.309, 3.263], [4.364, 11.919, 11.341], [9.662, 11.259, 7.641], [3.66, 9.13, 1.667], [7.287, 3.27, 9.36], [10.676, 3.792, 1.229], [9.185, 6.556, 7.531], [5.62, 5.584, 2.073], [2.842, 5.57, 7.209], [8.148, 7.024, 5.491], [3.869, 11.444, 1.883], [11.853, 9.218, 4.763], [12.47, 3.195, 4.628], [1.66, 1.799, 0.752], [4.102, 1.688, 8.66], [1.964, 6.833, 3.806], [5.01, 5.702, 7.918], [10.653, 4.916, 10.384], [4.768, 6.267, 10.194], [5.6, 2.042, 0.781], [0.492, 0.134, 6.68], [2.877, 2.98, 10.144], [5.599, 7.881, 1.804], [5.577, 0.039, 9.511], [8.232, 0.352, 7.065], [8.309, 3.623, 5.717], [9.397, 1.633, 5.512], [4.326, 4.022, 1.04], [6.484, 3.334, 11.62], [9.066, 7.086, 0.554], [3.741, 0.626, 0.462]]}}, "run_times": ["melt and quenches on learned NEPs in LAMMPS, and an anneal on PET-MAD-S 1.6, 6 runs (124 to 125 atoms): 4,542 to 4,705 s each on 4 vCPUs (AMD EPYC).", "r²SCAN+rVV10 relaxation in VASP, 6 runs (124 to 125 atoms): 223 to 797 s each on 16 vCPUs (AMD EPYC, Intel Xeon).", "r²SCAN response to a field in VASP, 2 runs (124 to 125 atoms): 682 to 684 s each on 16 vCPUs (Intel Xeon).", "r²SCAN+rVV10 force constants in VASP, 2 runs (124 to 125 atoms): 306 to 442 s each on 16 vCPUs (AMD EPYC, Intel Xeon).", "r²SCAN+rVV10 elastic constants in VASP, 6 runs (124 to 125 atoms): 643 to 1,223 s each on 16 vCPUs (AMD EPYC).", "HSE06 levels in VASP, 4 runs (124 to 125 atoms): 54 to 382 s each on 16 vCPUs (AMD EPYC, Intel Xeon).", "r²SCAN optical spectrum in VASP, 4 runs (124 to 125 atoms): 238 to 721 s each on 16 vCPUs (AMD EPYC, Intel Xeon).", "r²SCAN response to a field in VASP, with no result, 2 runs: 54 to 68 s each on 16 vCPUs (AMD EPYC)."]}